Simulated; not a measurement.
{"formula": "LuTa3O9", "space_group": "P2_1/m", "property": "effective masses", "method": {"name": "r²SCAN without spin–orbit coupling or phonons, as the bare bands' conductivity masses, averaged over each edge's carriers at 300 K", "program": "The DFT code and BoltzTraP2 26.3.1", "known_error": "In our tests against HSE06 with spin–orbit coupling, r²SCAN's mean masses were 8% off for the electrons of 12 semiconductors and 13% off for the holes of nine, which were mostly too light."}, "notes": ["A carrier's mass is the harmonic mean over directions.", "The distance to the next band is the least at one k-point, among the states within 0.1 eV of the edge.", "Spin–orbit coupling on its heavy atoms can change the masses markedly.", "r²SCAN puts lutetium's filled 4f level too high, so it may form the valence top here or mix into it, where a real crystal's doesn't.", "Coordinates of k are in the reciprocal axes of the conventional cell.", "The remaining notes are on the crystal's structure and ground state.", "In a wide-gap oxide of Ti, V, Nb, Ta, Mo or W, the gap in r²SCAN is typically 0 to 15% below the measured edge of absorption, by our tests."], "caution": "The crystal's structure or ground state is in some doubt; see the notes after the results.", "structure": {"cell": {"a": 5.192, "b": 7.406, "c": 8.219, "beta": 92.52}, "sites": [["Lu", "2e", 0.0325, 0.25, 0.4344], ["Ta", "2a", 0, 0, 0], ["Ta", "4f", 0.4715, 0.0079, 0.6968], ["O", "2e", 0.1049, 0.25, 0.9771], ["O", "2e", 0.3269, 0.25, 0.651], ["O", "2e", 0.4158, 0.25, 0.313], ["O", "4f", 0.1443, 0.5673, 0.7829], ["O", "4f", 0.2557, 0.5461, 0.4669], ["O", "4f", 0.3292, 0.5588, 0.1187]], "relaxed_in": "r²SCAN", "starting_structure": "a calculated one from the Materials Project"}, "values": {"electron_mass_mₑ": 1.3, "electron_masses_by_direction_mₑ": {"along b": 0.79, "at 26° from c": 1.2, "at 26° from the normal to the bc plane": 3.5}, "electron_density_of_states_mass_mₑ": 1.5, "effective_density_of_conduction_states_at_300_K_per_cm3": 4.5e+19, "conduction_bottom_at": "zone-boundary point k = (0, 0, 0.5)", "distance_to_the_next_conduction_band_eV": 0.11, "hole_mass_mₑ": 2.7, "hole_masses_by_direction_mₑ": {"along b": 1.4, "at 6° from c": 3.6, "at 6° from the normal to the bc plane": 7.8}, "hole_density_of_states_mass_mₑ": 6.2, "effective_density_of_valence_states_at_300_K_per_cm3": 3.9e+20, "valence_top_at": "Γ", "distance_to_the_next_valence_band_eV": 0.0}, "ground_state": {"method": "r²SCAN", "program": "dft", "energy_above_hull_meV_per_atom": 5, "magnetic_order": "none"}, "notes_on_the_results": {"notes": ["The remaining notes are on the crystal's structure and ground state.", "Learned potentials relaxed some other structures of this formula and put them higher, and DFT didn't calculate them, so one may still be lower."]}, "run_times": {"this_property": ["r²SCAN single point with band energies, 5 runs (26 atoms, 36 k-points): from 11 s (bands at 63 k-points) to 31 s (bands at 291 k-points) on 16 vCPUs (AMD EPYC), summing to 1.9 min.", "BoltzTraP2, band interpolation and Boltzmann transport (26 atoms, 12 bands, 566 irreducible k-points): 9 s on 4 vCPUs (AMD EPYC).", "Together these used 32 vCPU-minutes."]}}